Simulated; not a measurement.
{"formula": "Pb3BiV3O12", "space_group": "Cc", "property": "a calculation that gave no result", "of": "the paramagnet's gap, local moments and mass enhancement, from its d electrons' repulsion", "method": {"name": "DFT+DMFT, starting from the crystal as relaxed in r²SCAN", "program": "Quantum ESPRESSO 7.5", "settings": {"double_counting": "following", "bands": "pbesol", "kelvin": 600, "anion_u": true}, "in_general": "Dynamical mean-field theory solves open d shells' density–density repulsion by quantum Monte Carlo, without magnetic order, spin–orbit coupling or correlations between atoms. It starts from DFT, with a fixed U lowering anions' p levels. U is from linear response (±0.5 eV), and J 70% of the atom's. Gaps are mostly within 1 eV of measurement (Fe₂O₃'s is nearly doubled), γ within about threefold. Some Mott insulators stay metallic. This calculation starts from PBEsol's bands. In our tests its gaps on r²SCAN's and PBEsol's bands differed by up to about 0.8 eV, either way. On r²SCAN's its γ was lower in 9 of 10 metals, typically by 15%, and so further below measurement in 8. On r²SCAN's bands over a third of the high-spin oxides of Mn, Fe and Co didn't settle, and so got no values. On PBEsol's, the fluoride MnF₂'s gap is 2 to 4 eV too narrow. Quantum ESPRESSO gives the bands and U. TRIQS gives the orbitals and lattice sums, and w2dynamics the Monte Carlo, which TRIQS repeats. Our own scripts run the loop, fit the self-energy, and derive gaps, masses and γ.", "caveats": ["The real crystal is cubic, with Pb and Bi mixed on one site. This is an ordered model of it."]}, "notes": ["Its times may leave out other runs that it had begun."], "structure": {"cell": {"a": 10.793, "b": 15.259, "c": 9.339, "beta": 125.29}, "sites": [["Pb", "4a", 0, -0.0011, 0], ["Pb", "4a", 0.0828, 0.4217, 0.3463], ["Pb", "4a", 0.0958, 0.2506, 0.6848], ["Bi", "4a", 0.3375, 0.1646, 0.3456], ["V", "4a", 0.2526, 0.3719, 0.0987], ["V", "4a", 0.3135, 0.0628, 0.9693], ["V", "4a", 0.4429, 0.3104, 0.7148], ["O", "4a", 0.0514, 0.1165, 0.1912], ["O", "4a", 0.068, 0.3469, 0.9228], ["O", "4a", 0.1491, 0.0799, 0.7709], ["O", "4a", 0.2529, 0.3288, 0.5703], ["O", "4a", 0.2594, 0.4041, 0.2769], ["O", "4a", 0.2826, 0.0776, 0.1304], ["O", "4a", 0.3141, 0.4564, 0.037], ["O", "4a", 0.3626, 0.2798, 0.1536], ["O", "4a", 0.3806, 0.0427, 0.4876], ["O", "4a", 0.4449, 0.1335, 0.9941], ["O", "4a", 0.4794, 0.2067, 0.6742], ["O", "4a", 0.4879, 0.3211, 0.9214]], "relaxed_in": "r²SCAN", "starting_structure": "a calculated one from the Materials Project"}, "notes_on_the_results": {"notes": ["In PBEsol without spin, the d shells of V1, V2 and V3 have under 0.25 states in the nearest 1.5 eV of the filled bands or of the empty ones. That is this method's cut-off, so it finds no open shell to correlate."]}, "run_times": {"this_calculation": ["Quantum ESPRESSO, PBEsol ground state with its orbital projections (38 atoms): 3.1 min on 16 vCPUs (AMD EPYC)."]}}